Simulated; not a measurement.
{"material": "amorphous Co₇₀Hf₁₆B₁₄", "nominal_atomic_percent": {"B": 14.0, "Co": 70.0, "Hf": 16.0}, "how_its_cells_were_made": "The learned potential PET-OMat-S 1.0 cooled 4 melts of about 100 atoms (starting temperature 3700 to 4300 K) at 100 to 120 K/ps, with its pressure corrected to DFT's, to 45% of their starting temperature, and then to 300 K in a few ps. VASP, in r²SCAN at one k-point, with collinear spin from a ferromagnetic start, then relaxed each glass's atoms and volume at 0 K. So fast a quench leaves more disorder than a real glass has, and the composition may really crystallise or unmix.", "cell": "Number 3 of 4. One cell's values scatter about the glass's.", "atoms_in_the_cell": {"B": 14, "Co": 70, "Hf": 16}, "structure": {"method": "A learned potential's quench, relaxed in r²SCAN by VASP.", "cubic_cell_side_angstrom": 10.532, "positions_angstrom": {"B": [[10.02, 4.65, 7.39], [5.78, 10.44, 4.92], [8.9, 6.71, 9.61], [2.16, 3.03, 1.26], [1.69, 1.71, 4.0], [7.93, 2.36, 1.38], [10.16, 4.81, 2.26], [2.14, 10.36, 0.46], [3.34, 3.95, 7.07], [4.62, 8.93, 2.54], [7.95, 7.06, 6.5], [9.44, 2.94, 4.2], [0.86, 2.0, 6.43], [6.48, 1.36, 4.06]], "Co": [[6.52, 9.95, 3.11], [7.56, 3.03, 4.91], [0.55, 8.12, 3.41], [1.02, 10.42, 9.29], [9.32, 6.46, 3.11], [7.53, 0.16, 1.1], [10.17, 0.4, 6.99], [4.22, 0.07, 6.42], [5.56, 0.57, 8.7], [1.0, 3.43, 4.91], [8.31, 4.07, 2.76], [2.97, 4.99, 1.49], [2.16, 1.34, 7.8], [1.23, 5.42, 3.55], [9.32, 3.42, 0.53], [7.64, 1.85, 10.0], [8.05, 8.29, 4.24], [5.47, 2.78, 9.78], [1.39, 3.75, 7.3], [6.03, 6.5, 7.12], [9.61, 2.98, 6.4], [10.22, 1.23, 4.72], [6.15, 1.98, 2.15], [4.05, 7.24, 1.19], [4.21, 8.95, 4.6], [0.99, 10.48, 3.27], [7.18, 6.11, 4.7], [2.67, 9.17, 2.2], [9.51, 6.57, 7.72], [10.19, 9.37, 5.1], [3.18, 6.95, 3.32], [4.33, 2.31, 7.79], [9.81, 7.09, 5.36], [0.86, 4.35, 0.74], [3.18, 5.97, 7.23], [8.11, 4.95, 6.46], [3.07, 2.41, 5.67], [2.46, 8.58, 10.2], [4.24, 2.83, 1.31], [7.56, 7.66, 8.51], [5.84, 7.59, 3.46], [7.9, 0.15, 5.16], [4.9, 4.85, 8.54], [3.0, 1.41, 10.04], [4.99, 2.91, 4.02], [6.86, 6.5, 10.41], [0.88, 5.67, 6.16], [0.16, 5.22, 9.23], [3.43, 9.99, 8.52], [2.23, 1.21, 1.83], [9.62, 4.82, 4.68], [0.53, 9.32, 1.1], [8.36, 1.55, 3.12], [0.33, 2.89, 2.68], [5.72, 1.62, 5.9], [6.85, 4.06, 0.83], [7.2, 6.29, 2.15], [6.68, 9.41, 9.73], [8.81, 8.89, 6.77], [2.73, 3.31, 3.24], [4.66, 6.68, 5.27], [4.93, 5.16, 0.23], [10.52, 7.77, 9.85], [9.24, 9.99, 3.06], [9.13, 5.71, 0.73], [6.09, 8.37, 1.19], [2.04, 7.47, 5.22], [3.12, 4.87, 5.02], [2.4, 6.34, 9.51], [3.65, 8.26, 6.85]], "Hf": [[4.72, 0.03, 0.68], [10.11, 1.03, 1.04], [7.87, 4.53, 8.95], [7.67, 1.68, 7.39], [9.09, 9.87, 9.14], [1.17, 6.85, 1.31], [3.96, 0.73, 3.56], [1.03, 8.11, 7.64], [5.57, 4.18, 6.15], [1.93, 10.31, 5.67], [4.74, 7.66, 9.21], [2.76, 3.78, 9.49], [5.15, 5.03, 2.95], [10.38, 2.41, 8.82], [6.31, 9.13, 6.81], [8.67, 8.27, 1.23]]}}, "density": {"method": "The volume that VASP's r²SCAN gave after the learned potential's quench.", "known_error": "Against 31 measured amorphous metals it was 3% high on average, and its root-mean-square error in a change was 9%.", "g_per_cm3": 10.1}}